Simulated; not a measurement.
{"material": "amorphous Al₀.₆Si₀.₄O₀.₆₈N₀.₆₈ on 4H-SiC", "family": "amorphous insulators on GaN and silicon carbide", "design": {"channel": "4H-SiC", "host": "Al", "guest": "Si", "share": 0.4, "nitrogen": 0.5}, "what": "one periodic stack of amorphous Al₀.₆Si₀.₄O₀.₆₈N₀.₆₈ and 4H-SiC(0001), with two interfaces", "formula": "Al31C120H24N41O39Si141", "method": "Quenched from the melt with the learned potential PET-MAD, and partly relaxed in r²SCAN with the channel's inner planes held. The barriers use this stack's line-up, HSE06 edges for the channel, and dielectric-dependent PBE0 edges for the vibrating glass. The channel is two mirrored halves, whose backs are capped with hydrogen and face each other across a gap.", "check_against_measurements": {"summary": "Barriers for holes were compared with 18 photoemission values from three groups, mostly of simple oxides on GaN. A change of insulator within one group's values was 0.63 eV off, against 1.03 eV for predicting no change, but among the metal oxides alone it was hardly better than predicting no change. Barriers for electrons failed the same check (1.6 eV off, no better than no change), and oxynitrides, the interface's own dipole and the other properties are unchecked.", "properties": {"barrier for holes": {"bar": "missed, with an error in a change of 0.63 eV, where 0.5 was allowed and predicting no change gives 1.03", "least_change_taken_as_resolved": "0.65 eV"}}, "failed": {"barrier for electrons": "an error in a change of 1.63 eV, against a bar of 0.50 and 1.60 for predicting no change"}}, "known_limit": "Against 12 measured cases on GaN and SiC, ten of this method's conduction edges were within about 0.8 eV, as often high as low. MgO's was about 3 eV too low, and that of an oxide of Al and Ti 1.5 eV too high. So a change in the barrier for electrons between insulators was no better than predicting none.", "caveats": ["By our own rule, a cell is partly crystallised if its cations' strongest Bragg peak is over half a perfect crystal's. Glassy ones have 0.15 to 0.4 of it, and some lie between.", "The hybrid's gaps of these glasses can miss those of real films by about 2 eV either way. Silica's is 9.9 eV against a measured 8.9 (Afanas'ev and Stesmans, 2000), and MgO's barriers on GaN are 2.3 eV for holes and 0.1 for electrons, against a measured 1.2 and 2.8 (Supardan and colleagues, 2019)."], "against_photoemission": "This very pair wasn't compared. In the check's Al₂O₃ on 4H-SiC, the insulator's conduction edge over the channel's valence edge is 0.82 eV below one group's measured value, and the barrier for holes is 0.71 eV above one group's measured value. Nitrogen moves the valence edge, and this design may miss by another amount.", "quench_ps": 13.8, "partly_crystallised": false, "strongest_bragg_peak_of_the_cations": 0.252, "barriers_ev": {"electrons": 2.598, "holes": -0.207}, "r2scan_gap_at_one_k_point_ev": 0.011, "largest_force_left_ev_angstrom": 0.073, "structure_from_learned_potential": {"lattice_angstrom": [[9.228, 5.328, 0.0], [-9.228, 5.328, 0.0], [0.0, 0.0, 46.46]], "sites_fractional": [["Si", 0.9983, 0.5029, 0.59], ["Si", 0.1692, 0.8349, 0.5895], ["Si", 0.0068, 0.0096, 0.5909], ["Si", 0.175, 0.3379, 0.5897], ["Si", 0.3317, 0.6703, 0.5866], ["Si", 0.3351, 0.1618, 0.589], ["Si", 0.5047, 0.5142, 0.589], ["Si", 0.6709, 0.844, 0.5891], ["Si", 0.5029, 0.0013, 0.589], ["Si", 0.6677, 0.3385, 0.5942], ["Si", 0.8355, 0.6761, 0.5905], ["Si", 0.8389, 0.1715, 0.5907], ["C", 0.1633, 0.6682, 0.5753], ["C", 0.3359, 0.9999, 0.5753], ["C", 0.173, 0.1703, 0.576], ["C", 0.3368, 0.5042, 0.5752], ["C", 0.5021, 0.8364, 0.5751], ["C", 0.5012, 0.3382, 0.5798], ["C", 0.6715, 0.6751, 0.5759], ["C", 0.8393, 0.0079, 0.5764], ["C", 0.671, 0.1734, 0.5779], ["C", 0.8307, 0.5039, 0.5777], ["C", 0.0034, 0.8392, 0.5772], ["C", 0.0047, 0.3374, 0.5772], ["Si", 0.1653, 0.6668, 0.5351], ["Si", 0.3333, 0.9996, 0.5351], ["Si", 0.1675, 0.1668, 0.5355], ["Si", 0.3338, 0.5002, 0.5349], ["Si", 0.5007, 0.8341, 0.535], ["Si", 0.5007, 0.3342, 0.5364], ["Si", 0.6677, 0.6682, 0.5353], ["Si", 0.8345, 0.0018, 0.5357], ["Si", 0.6681, 0.1686, 0.5364], ["Si", 0.8323, 0.5003, 0.5363], ["Si", 0.0003, 0.8341, 0.536], ["Si", 0.0005, 0.3337, 0.536], ["C", 0.1667, 0.5, 0.5222], ["C", 0.3333, 0.8333, 0.5222], ["C", 0.1667, 1.0, 0.5222], ["C", 0.3333, 0.3333, 0.5222], ["C", 0.5, 0.6667, 0.5222], ["C", 0.5, 0.1667, 0.5222], ["C", 0.6667, 0.5, 0.5222], ["C", 0.8333, 0.8333, 0.5222], ["C", 0.6667, 1.0, 0.5222], ["C", 0.8333, 0.3333, 0.5222], ["C", 0.0, 0.6667, 0.5222], ["C", 0.0, 0.1667, 0.5222], ["Si", 0.1667, 0.5, 0.4815], ["Si", 0.3333, 0.8333, 0.4815], ["Si", 0.1667, 1.0, 0.4815], ["Si", 0.3333, 0.3333, 0.4815], ["Si", 0.5, 0.6667, 0.4815], ["Si", 0.5, 0.1667, 0.4815], ["Si", 0.6667, 0.5, 0.4815], ["Si", 0.8333, 0.8333, 0.4815], ["Si", 0.6667, 1.0, 0.4815], ["Si", 0.8333, 0.3333, 0.4815], ["Si", 0.0, 0.6667, 0.4815], ["Si", 0.0, 0.1667, 0.4815], ["C", 0.1667, 0.6667, 0.4679], ["C", 0.3333, 0.0, 0.4679], ["C", 0.1667, 0.1667, 0.4679], ["C", 0.3333, 0.5, 0.4679], ["C", 0.5, 0.8333, 0.4679], ["C", 0.5, 0.3333, 0.4679], ["C", 0.6667, 0.6667, 0.4679], ["C", 0.8333, 0.0, 0.4679], ["C", 0.6667, 0.1667, 0.4679], ["C", 0.8333, 0.5, 0.4679], ["C", 0.0, 0.8333, 0.4679], ["C", 0.0, 0.3333, 0.4679], ["Si", 0.1667, 0.6667, 0.4273], ["Si", 0.3333, 0.0, 0.4273], ["Si", 0.1667, 0.1667, 0.4273], ["Si", 0.3333, 0.5, 0.4273], ["Si", 0.5, 0.8333, 0.4273], ["Si", 0.5, 0.3333, 0.4273], ["Si", 0.6667, 0.6667, 0.4273], ["Si", 0.8333, 0.0, 0.4273], ["Si", 0.6667, 0.1667, 0.4273], ["Si", 0.8333, 0.5, 0.4273], ["Si", 0.0, 0.8333, 0.4273], ["Si", 0.0, 0.3333, 0.4273], ["C", 1.0, 0.5, 0.4138], ["C", 0.1667, 0.8333, 0.4138], ["C", 0.0, 0.0, 0.4138], ["C", 0.1667, 0.3333, 0.4138], ["C", 0.3333, 0.6667, 0.4138], ["C", 0.3333, 0.1667, 0.4138], ["C", 0.5, 0.5, 0.4138], ["C", 0.6667, 0.8333, 0.4138], ["C", 0.5, 1.0, 0.4138], ["C", 0.6667, 0.3333, 0.4138], ["C", 0.8333, 0.6667, 0.4138], ["C", 0.8333, 0.1667, 0.4138], ["Si", 1.0, 0.5, 0.3731], ["Si", 0.1667, 0.8333, 0.3731], ["Si", 0.0, 0.0, 0.3731], ["Si", 0.1667, 0.3333, 0.3731], ["Si", 0.3333, 0.6667, 0.3731], ["Si", 0.3333, 0.1667, 0.3731], ["Si", 0.5, 0.5, 0.3731], ["Si", 0.6667, 0.8333, 0.3731], ["Si", 0.5, 1.0, 0.3731], ["Si", 0.6667, 0.3333, 0.3731], ["Si", 0.8333, 0.6667, 0.3731], ["Si", 0.8333, 0.1667, 0.3731], ["C", 0.1667, 0.6667, 0.3595], ["C", 0.3333, 0.0, 0.3595], ["C", 0.1667, 0.1667, 0.3595], ["C", 0.3333, 0.5, 0.3595], ["C", 0.5, 0.8333, 0.3595], ["C", 0.5, 0.3333, 0.3595], ["C", 0.6667, 0.6667, 0.3595], ["C", 0.8333, 0.0, 0.3595], ["C", 0.6667, 0.1667, 0.3595], ["C", 0.8333, 0.5, 0.3595], ["C", 0.0, 0.8333, 0.3595], ["C", 0.0, 0.3333, 0.3595], ["H", 0.1667, 0.6667, 0.3365], ["H", 0.3333, 0.0, 0.3365], ["H", 0.1667, 0.1667, 0.3365], ["H", 0.3333, 0.5, 0.3365], ["H", 0.5, 0.8333, 0.3365], ["H", 0.5, 0.3333, 0.3365], ["H", 0.6667, 0.6667, 0.3365], ["H", 0.8333, 0.0, 0.3365], ["H", 0.6667, 0.1667, 0.3365], ["H", 0.8333, 0.5, 0.3365], ["H", 0.0, 0.8333, 0.3365], ["H", 0.0, 0.3333, 0.3365], ["Si", 0.999, 0.4976, 0.0008], ["Si", 0.1656, 0.8341, 0.9999], ["Si", 0.9998, 0.9961, 0.998], ["Si", 0.1639, 0.334, 0.0012], ["Si", 0.3331, 0.6675, 0.0002], ["Si", 0.3282, 0.164, 0.0005], ["Si", 0.4968, 0.498, 0.0024], ["Si", 0.6653, 0.8355, 0.0068], ["Si", 0.4985, 0.005, 0.9982], ["Si", 0.6611, 0.3321, 0.0008], ["Si", 0.8316, 0.6624, 0.0025], ["Si", 0.8351, 0.1714, 0.9987], ["C", 0.1654, 0.6662, 0.0133], ["C", 0.3313, 0.999, 0.0139], ["C", 0.1618, 0.1653, 0.0128], ["C", 0.3324, 0.5005, 0.0139], ["C", 0.4988, 0.837, 0.0132], ["C", 0.4966, 0.3326, 0.0145], ["C", 0.6653, 0.6668, 0.0136], ["C", 0.8345, 0.002, 0.0118], ["C", 0.6664, 0.1674, 0.0122], ["C", 0.8314, 0.4961, 0.0141], ["C", 0.9977, 0.8312, 0.0134], ["C", 0.9989, 0.3336, 0.0142], ["Si", 0.1663, 0.6667, 0.0543], ["Si", 0.3329, 0.9996, 0.0543], ["Si", 0.1657, 0.166, 0.054], ["Si", 0.3326, 0.4997, 0.0548], ["Si", 0.4993, 0.8345, 0.0548], ["Si", 0.4991, 0.3326, 0.0549], ["Si", 0.6666, 0.6665, 0.0554], ["Si", 0.8343, 0.0012, 0.0544], ["Si", 0.6663, 0.1669, 0.0538], ["Si", 0.8334, 0.4989, 0.0549], ["Si", 0.0006, 0.8335, 0.0543], ["Si", 0.9997, 0.3337, 0.0547], ["C", 0.1667, 0.5, 0.0676], ["C", 0.3333, 0.8333, 0.0676], ["C", 0.1667, 1.0, 0.0676], ["C", 0.3333, 0.3333, 0.0676], ["C", 0.5, 0.6667, 0.0676], ["C", 0.5, 0.1667, 0.0676], ["C", 0.6667, 0.5, 0.0676], ["C", 0.8333, 0.8333, 0.0676], ["C", 0.6667, 1.0, 0.0676], ["C", 0.8333, 0.3333, 0.0676], ["C", 0.0, 0.6667, 0.0676], ["C", 0.0, 0.1667, 0.0676], ["Si", 0.1667, 0.5, 0.1084], ["Si", 0.3333, 0.8333, 0.1084], ["Si", 0.1667, 1.0, 0.1084], ["Si", 0.3333, 0.3333, 0.1084], ["Si", 0.5, 0.6667, 0.1084], ["Si", 0.5, 0.1667, 0.1084], ["Si", 0.6667, 0.5, 0.1084], ["Si", 0.8333, 0.8333, 0.1084], ["Si", 0.6667, 1.0, 0.1084], ["Si", 0.8333, 0.3333, 0.1084], ["Si", 0.0, 0.6667, 0.1084], ["Si", 0.0, 0.1667, 0.1084], ["C", 0.1667, 0.6667, 0.122], ["C", 0.3333, 0.0, 0.122], ["C", 0.1667, 0.1667, 0.122], ["C", 0.3333, 0.5, 0.122], ["C", 0.5, 0.8333, 0.122], ["C", 0.5, 0.3333, 0.122], ["C", 0.6667, 0.6667, 0.122], ["C", 0.8333, 0.0, 0.122], ["C", 0.6667, 0.1667, 0.122], ["C", 0.8333, 0.5, 0.122], ["C", 0.0, 0.8333, 0.122], ["C", 0.0, 0.3333, 0.122], ["Si", 0.1667, 0.6667, 0.1626], ["Si", 0.3333, 0.0, 0.1626], ["Si", 0.1667, 0.1667, 0.1626], ["Si", 0.3333, 0.5, 0.1626], ["Si", 0.5, 0.8333, 0.1626], ["Si", 0.5, 0.3333, 0.1626], ["Si", 0.6667, 0.6667, 0.1626], ["Si", 0.8333, 0.0, 0.1626], ["Si", 0.6667, 0.1667, 0.1626], ["Si", 0.8333, 0.5, 0.1626], ["Si", 0.0, 0.8333, 0.1626], ["Si", 0.0, 0.3333, 0.1626], ["C", 1.0, 0.5, 0.176], ["C", 0.1667, 0.8333, 0.176], ["C", 0.0, 0.0, 0.176], ["C", 0.1667, 0.3333, 0.176], ["C", 0.3333, 0.6667, 0.176], ["C", 0.3333, 0.1667, 0.176], ["C", 0.5, 0.5, 0.176], ["C", 0.6667, 0.8333, 0.176], ["C", 0.5, 1.0, 0.176], ["C", 0.6667, 0.3333, 0.176], ["C", 0.8333, 0.6667, 0.176], ["C", 0.8333, 0.1667, 0.176], ["Si", 1.0, 0.5, 0.2168], ["Si", 0.1667, 0.8333, 0.2168], ["Si", 0.0, 0.0, 0.2168], ["Si", 0.1667, 0.3333, 0.2168], ["Si", 0.3333, 0.6667, 0.2168], ["Si", 0.3333, 0.1667, 0.2168], ["Si", 0.5, 0.5, 0.2168], ["Si", 0.6667, 0.8333, 0.2168], ["Si", 0.5, 1.0, 0.2168], ["Si", 0.6667, 0.3333, 0.2168], ["Si", 0.8333, 0.6667, 0.2168], ["Si", 0.8333, 0.1667, 0.2168], ["C", 0.1667, 0.6667, 0.2304], ["C", 0.3333, 0.0, 0.2304], ["C", 0.1667, 0.1667, 0.2304], ["C", 0.3333, 0.5, 0.2304], ["C", 0.5, 0.8333, 0.2304], ["C", 0.5, 0.3333, 0.2304], ["C", 0.6667, 0.6667, 0.2304], ["C", 0.8333, 0.0, 0.2304], ["C", 0.6667, 0.1667, 0.2304], ["C", 0.8333, 0.5, 0.2304], ["C", 0.0, 0.8333, 0.2304], ["C", 0.0, 0.3333, 0.2304], ["H", 0.1667, 0.6667, 0.2534], ["H", 0.3333, 0.0, 0.2534], ["H", 0.1667, 0.1667, 0.2534], ["H", 0.3333, 0.5, 0.2534], ["H", 0.5, 0.8333, 0.2534], ["H", 0.5, 0.3333, 0.2534], ["H", 0.6667, 0.6667, 0.2534], ["H", 0.8333, 0.0, 0.2534], ["H", 0.6667, 0.1667, 0.2534], ["H", 0.8333, 0.5, 0.2534], ["H", 0.0, 0.8333, 0.2534], ["H", 0.0, 0.3333, 0.2534], ["N", 0.9819, 0.4966, 0.6274], ["Si", 0.8473, 0.0782, 0.838], ["Si", 0.7781, 0.3019, 0.8204], ["Al", 0.6506, 0.9943, 0.6447], ["Si", 0.955, 0.6307, 0.8398], ["N", 0.9006, 0.5806, 0.729], ["O", 0.7054, 0.5191, 0.7769], ["N", 0.1457, 0.0815, 0.7831], ["Al", 0.2282, 0.6303, 0.8425], ["O", 0.0255, 0.6673, 0.671], ["N", 0.4657, 0.2358, 0.9124], ["N", 0.6289, 0.2357, 0.756], ["Al", 0.7437, 0.7487, 0.8433], ["O", 0.7377, 0.3039, 0.8974], ["Si", 0.7737, 0.2021, 0.7578], ["O", 0.2758, 0.322, 0.8719], ["N", 0.1937, 0.337, 0.6268], ["Si", 0.8392, 0.3293, 0.6419], ["Si", 0.2977, 0.6079, 0.7054], ["O", 0.8614, 0.1932, 0.9644], ["O", 0.9066, 0.4672, 0.8282], ["O", 0.5415, 0.6171, 0.8385], ["O", 0.3289, 0.4736, 0.9161], ["N", 0.3965, 0.0152, 0.8005], ["O", 0.9187, 0.593, 0.8749], ["Al", 0.864, 0.2653, 0.8827], ["N", 0.0298, 0.3284, 0.9064], ["Al", 0.1544, 0.6456, 0.6479], ["O", 0.9778, 0.7471, 0.9216], ["N", 0.8294, 0.6963, 0.6292], ["N", 0.8944, 0.3253, 0.7331], ["Al", 0.0487, 0.3475, 0.7983], ["O", 0.6361, 0.3346, 0.9651], ["N", 0.7054, 0.5286, 0.9118], ["N", 0.6759, 0.8536, 0.6259], ["O", 0.0764, 0.9998, 0.8447], ["N", 0.4966, 0.9943, 0.6255], ["O", 0.4009, 0.7929, 0.8388], ["Al", 0.3315, 0.5227, 0.6429], ["Al", 0.0149, 0.8622, 0.643], ["N", 0.3293, 0.261, 0.8172], ["Al", 0.3105, 0.9004, 0.8337], ["N", 0.2568, 0.5874, 0.6704], ["O", 0.0993, 0.5171, 0.7715], ["Al", 0.0852, 0.9375, 0.9354], ["O", 0.6744, 0.7144, 0.7365], ["Si", 0.0588, 0.9322, 0.7631], ["N", 0.6863, 0.3481, 0.633], ["Si", 0.1296, 0.1228, 0.8198], ["O", 0.1564, 0.6009, 0.7211], ["Al", 0.015, 0.7459, 0.7051], ["Si", 0.8528, 0.6687, 0.8951], ["O", 0.5007, 0.5055, 0.9659], ["Al", 0.4779, 0.1692, 0.9464], ["O", 0.9126, 0.077, 0.8722], ["Al", 0.7961, 0.656, 0.7531], ["O", 0.9103, 0.8065, 0.7746], ["N", 0.3644, 0.4906, 0.712], ["Si", 0.6075, 0.3494, 0.7787], ["Al", 0.3343, 0.8304, 0.9528], ["O", 0.819, 0.6321, 0.9671], ["O", 0.0177, 0.8891, 0.68], ["Al", 0.7878, 0.3803, 0.7094], ["N", 0.1588, 0.8214, 0.9615], ["Al", 0.9868, 0.6506, 0.9505], ["Si", 0.6707, 0.707, 0.6405], ["Al", 0.286, 0.5606, 0.7812], ["O", 0.3076, 0.6519, 0.6211], ["Al", 0.0161, 0.179, 0.6461], ["N", 0.4836, 0.0067, 0.9612], ["N", 0.8414, 0.1748, 0.6307], ["Si", 0.5826, 0.3662, 0.6706], ["Al", 0.5022, 0.0324, 0.7678], ["N", 0.1288, 0.0342, 0.9018], ["Al", 0.3418, 0.5113, 0.9506], ["N", 0.1348, 0.7327, 0.8364], ["O", 0.2222, 0.365, 0.7742], ["N", 0.3436, 0.6734, 0.9634], ["N", 0.8433, 0.8056, 0.8797], ["Si", 0.3087, 0.3257, 0.6966], ["Al", 0.8592, 0.5593, 0.651], ["N", 0.3669, 0.077, 0.8547], ["O", 0.5572, 0.3875, 0.8644], ["Si", 0.6186, 0.3573, 0.8941], ["O", 0.5156, 0.5615, 0.6247], ["N", 0.4206, 0.3599, 0.6654], ["Al", 0.2617, 0.224, 0.6456], ["N", 0.4434, 0.2934, 0.7618], ["N", 0.0925, 0.9044, 0.7302], ["N", 0.7871, 0.1961, 0.8471], ["O", 0.8623, 0.3717, 0.675], ["O", 0.2203, 0.5457, 0.8743], ["N", 0.1767, 0.8366, 0.6279], ["Si", 0.0123, 0.5027, 0.7413], ["Al", 0.0048, 0.3278, 0.9444], ["Si", 0.2057, 0.4096, 0.8912], ["O", 0.8431, 0.6778, 0.8286], ["O", 0.0017, 0.9808, 0.9635], ["N", 0.1365, 0.1977, 0.6783], ["N", 0.0142, 0.1856, 0.8203], ["Al", 0.5519, 0.6588, 0.707], ["O", 0.6299, 0.7016, 0.6733], ["Al", 0.4339, 0.4238, 0.8462], ["O", 0.169, 0.3618, 0.9655], ["Si", 0.3459, 0.9751, 0.6408], ["Si", 0.2931, 0.2603, 0.7789], ["N", 0.4566, 0.7691, 0.7159], ["Si", 0.467, 0.2049, 0.73], ["Al", 0.1393, 0.0432, 0.7018], ["N", 0.4639, 0.7178, 0.7822], ["O", 0.2084, 0.5006, 0.8166], ["O", 0.4237, 0.0234, 0.7314], ["N", 0.7277, 0.9029, 0.829], ["Al", 0.3135, 0.1577, 0.8851], ["O", 0.3297, 0.1604, 0.966], ["O", 0.3342, 0.1276, 0.6263], ["Al", 0.5817, 0.8179, 0.7519], ["N", 0.6646, 0.014, 0.757], ["O", 0.3455, 0.9585, 0.6751], ["O", 0.9934, 0.4946, 0.9636], ["Al", 0.4777, 0.948, 0.701], ["O", 0.7235, 0.5254, 0.676], ["Si", 0.9911, 0.9773, 0.8765], ["Al", 0.5348, 0.7752, 0.8195], ["N", 0.5899, 0.2852, 0.7015], ["Si", 0.4374, 0.1609, 0.8228], ["N", 0.0278, 0.0284, 0.6278], ["O", 0.6344, 0.0172, 0.6803], ["N", 0.6127, 0.2935, 0.8136], ["N", 0.8508, 0.2695, 0.7904], ["Al", 0.6496, 0.4961, 0.9476], ["N", 0.3092, 0.1898, 0.715]]}, "structure_after_r2scan": {"lattice_angstrom": [[9.228, 5.328, 0.0], [-9.228, 5.328, 0.0], [0.0, 0.0, 46.46]], "sites_fractional": [["Si", 0.9967, 0.4994, 0.5899], ["Si", 0.1678, 0.8319, 0.5895], ["Si", 0.006, 0.0061, 0.5913], ["Si", 0.1723, 0.3344, 0.59], ["Si", 0.3306, 0.6659, 0.5873], ["Si", 0.3346, 0.1604, 0.5894], ["Si", 0.5027, 0.5099, 0.5888], ["Si", 0.6688, 0.84, 0.5894], ["Si", 0.5008, 0.9987, 0.5889], ["Si", 0.6683, 0.3368, 0.5929], ["Si", 0.8328, 0.6726, 0.5904], ["Si", 0.8358, 0.1678, 0.5905], ["C", 0.1633, 0.6658, 0.5754], ["C", 0.3343, 0.9984, 0.5754], ["C", 0.1716, 0.1676, 0.5761], ["C", 0.3349, 0.5007, 0.5751], ["C", 0.5002, 0.8334, 0.5752], ["C", 0.5002, 0.3356, 0.5791], ["C", 0.6694, 0.6719, 0.5756], ["C", 0.8379, 0.0045, 0.5765], ["C", 0.6691, 0.1698, 0.5773], ["C", 0.8312, 0.5031, 0.5769], ["C", 0.0019, 0.8362, 0.5772], ["C", 0.0025, 0.3342, 0.577], ["Si", 0.1653, 0.6664, 0.5353], ["Si", 0.333, 0.9993, 0.5352], ["Si", 0.1674, 0.1665, 0.5357], ["Si", 0.3335, 0.4996, 0.5351], ["Si", 0.5002, 0.8333, 0.5353], ["Si", 0.5002, 0.3337, 0.5364], ["Si", 0.6673, 0.6677, 0.5354], ["Si", 0.8345, 0.0012, 0.5359], ["Si", 0.6678, 0.1677, 0.5362], ["Si", 0.8327, 0.5005, 0.5362], ["Si", 0.0002, 0.8337, 0.5361], ["Si", 0.0002, 0.3331, 0.5361], ["C", 0.1667, 0.5, 0.5222], ["C", 0.3333, 0.8333, 0.5222], ["C", 0.1667, 1.0, 0.5222], ["C", 0.3333, 0.3333, 0.5222], ["C", 0.5, 0.6667, 0.5222], ["C", 0.5, 0.1667, 0.5222], ["C", 0.6667, 0.5, 0.5222], ["C", 0.8333, 0.8333, 0.5222], ["C", 0.6667, 1.0, 0.5222], ["C", 0.8333, 0.3333, 0.5222], ["C", 0.0, 0.6667, 0.5222], ["C", 0.0, 0.1667, 0.5222], ["Si", 0.1667, 0.5, 0.4815], ["Si", 0.3333, 0.8333, 0.4815], ["Si", 0.1667, 1.0, 0.4815], ["Si", 0.3333, 0.3333, 0.4815], ["Si", 0.5, 0.6667, 0.4815], ["Si", 0.5, 0.1667, 0.4815], ["Si", 0.6667, 0.5, 0.4815], ["Si", 0.8333, 0.8333, 0.4815], ["Si", 0.6667, 1.0, 0.4815], ["Si", 0.8333, 0.3333, 0.4815], ["Si", 0.0, 0.6667, 0.4815], ["Si", 0.0, 0.1667, 0.4815], ["C", 0.1667, 0.6667, 0.4679], ["C", 0.3333, 0.0, 0.4679], ["C", 0.1667, 0.1667, 0.4679], ["C", 0.3333, 0.5, 0.4679], ["C", 0.5, 0.8333, 0.4679], ["C", 0.5, 0.3333, 0.4679], ["C", 0.6667, 0.6667, 0.4679], ["C", 0.8333, 0.0, 0.4679], ["C", 0.6667, 0.1667, 0.4679], ["C", 0.8333, 0.5, 0.4679], ["C", 0.0, 0.8333, 0.4679], ["C", 0.0, 0.3333, 0.4679], ["Si", 0.1667, 0.6667, 0.4273], ["Si", 0.3333, 0.0, 0.4273], ["Si", 0.1667, 0.1667, 0.4273], ["Si", 0.3333, 0.5, 0.4273], ["Si", 0.5, 0.8333, 0.4273], ["Si", 0.5, 0.3333, 0.4273], ["Si", 0.6667, 0.6667, 0.4273], ["Si", 0.8333, 0.0, 0.4273], ["Si", 0.6667, 0.1667, 0.4273], ["Si", 0.8333, 0.5, 0.4273], ["Si", 0.0, 0.8333, 0.4273], ["Si", 0.0, 0.3333, 0.4273], ["C", 1.0, 0.5, 0.4138], ["C", 0.1667, 0.8333, 0.4138], ["C", 0.0, 0.0, 0.4138], ["C", 0.1667, 0.3333, 0.4138], ["C", 0.3333, 0.6667, 0.4138], ["C", 0.3333, 0.1667, 0.4138], ["C", 0.5, 0.5, 0.4138], ["C", 0.6667, 0.8333, 0.4138], ["C", 0.5, 1.0, 0.4138], ["C", 0.6667, 0.3333, 0.4138], ["C", 0.8333, 0.6667, 0.4138], ["C", 0.8333, 0.1667, 0.4138], ["Si", 1.0, 0.5, 0.3731], ["Si", 0.1667, 0.8333, 0.3731], ["Si", 0.0, 0.0, 0.3731], ["Si", 0.1667, 0.3333, 0.3731], ["Si", 0.3333, 0.6667, 0.3731], ["Si", 0.3333, 0.1667, 0.3731], ["Si", 0.5, 0.5, 0.3731], ["Si", 0.6667, 0.8333, 0.3731], ["Si", 0.5, 1.0, 0.3731], ["Si", 0.6667, 0.3333, 0.3731], ["Si", 0.8333, 0.6667, 0.3731], ["Si", 0.8333, 0.1667, 0.3731], ["C", 0.1667, 0.6667, 0.3595], ["C", 0.3333, 0.0, 0.3595], ["C", 0.1667, 0.1667, 0.3595], ["C", 0.3333, 0.5, 0.3595], ["C", 0.5, 0.8333, 0.3595], ["C", 0.5, 0.3333, 0.3595], ["C", 0.6667, 0.6667, 0.3595], ["C", 0.8333, 0.0, 0.3595], ["C", 0.6667, 0.1667, 0.3595], ["C", 0.8333, 0.5, 0.3595], ["C", 0.0, 0.8333, 0.3595], ["C", 0.0, 0.3333, 0.3595], ["H", 0.1667, 0.6667, 0.3365], ["H", 0.3333, 0.0, 0.3365], ["H", 0.1667, 0.1667, 0.3365], ["H", 0.3333, 0.5, 0.3365], ["H", 0.5, 0.8333, 0.3365], ["H", 0.5, 0.3333, 0.3365], ["H", 0.6667, 0.6667, 0.3365], ["H", 0.8333, 0.0, 0.3365], ["H", 0.6667, 0.1667, 0.3365], ["H", 0.8333, 0.5, 0.3365], ["H", 0.0, 0.8333, 0.3365], ["H", 0.0, 0.3333, 0.3365], ["Si", 0.9984, 0.4948, 0.0006], ["Si", 0.1646, 0.8325, 0.9997], ["Si", 0.9976, 0.9945, 0.9979], ["Si", 0.1639, 0.332, 0.0009], ["Si", 0.3336, 0.6661, 0.9998], ["Si", 0.3282, 0.1627, 0.0002], ["Si", 0.4983, 0.497, 0.002], ["Si", 0.6641, 0.8329, 0.0012], ["Si", 0.4978, 0.0008, 0.9983], ["Si", 0.6609, 0.3293, 0.0007], ["Si", 0.8292, 0.6605, 0.0023], ["Si", 0.835, 0.1673, 0.9985], ["C", 0.1646, 0.6643, 0.0132], ["C", 0.3304, 0.9978, 0.014], ["C", 0.1621, 0.164, 0.0127], ["C", 0.3325, 0.4984, 0.0137], ["C", 0.4974, 0.8342, 0.0136], ["C", 0.4966, 0.3308, 0.0144], ["C", 0.6646, 0.664, 0.014], ["C", 0.8344, 0.0005, 0.0123], ["C", 0.6664, 0.1653, 0.0123], ["C", 0.831, 0.4943, 0.014], ["C", 0.9966, 0.8294, 0.0133], ["C", 0.999, 0.3318, 0.0141], ["Si", 0.1665, 0.6665, 0.054], ["Si", 0.3327, 0.9991, 0.0541], ["Si", 0.1653, 0.1657, 0.0538], ["Si", 0.3331, 0.4998, 0.0544], ["Si", 0.5, 0.8342, 0.054], ["Si", 0.4991, 0.3326, 0.0546], ["Si", 0.6664, 0.667, 0.0547], ["Si", 0.8332, 0.9999, 0.0535], ["Si", 0.6664, 0.166, 0.0536], ["Si", 0.8331, 0.4985, 0.0546], ["Si", 1.0, 0.8331, 0.0541], ["Si", 0.9996, 0.333, 0.0544], ["C", 0.1667, 0.5, 0.0676], ["C", 0.3333, 0.8333, 0.0676], ["C", 0.1667, 1.0, 0.0676], ["C", 0.3333, 0.3333, 0.0676], ["C", 0.5, 0.6667, 0.0676], ["C", 0.5, 0.1667, 0.0676], ["C", 0.6667, 0.5, 0.0676], ["C", 0.8333, 0.8333, 0.0676], ["C", 0.6667, 1.0, 0.0676], ["C", 0.8333, 0.3333, 0.0676], ["C", 0.0, 0.6667, 0.0676], ["C", 0.0, 0.1667, 0.0676], ["Si", 0.1667, 0.5, 0.1084], ["Si", 0.3333, 0.8333, 0.1084], ["Si", 0.1667, 1.0, 0.1084], ["Si", 0.3333, 0.3333, 0.1084], ["Si", 0.5, 0.6667, 0.1084], ["Si", 0.5, 0.1667, 0.1084], ["Si", 0.6667, 0.5, 0.1084], ["Si", 0.8333, 0.8333, 0.1084], ["Si", 0.6667, 1.0, 0.1084], ["Si", 0.8333, 0.3333, 0.1084], ["Si", 0.0, 0.6667, 0.1084], ["Si", 0.0, 0.1667, 0.1084], ["C", 0.1667, 0.6667, 0.122], ["C", 0.3333, 0.0, 0.122], ["C", 0.1667, 0.1667, 0.122], ["C", 0.3333, 0.5, 0.122], ["C", 0.5, 0.8333, 0.122], ["C", 0.5, 0.3333, 0.122], ["C", 0.6667, 0.6667, 0.122], ["C", 0.8333, 0.0, 0.122], ["C", 0.6667, 0.1667, 0.122], ["C", 0.8333, 0.5, 0.122], ["C", 0.0, 0.8333, 0.122], ["C", 0.0, 0.3333, 0.122], ["Si", 0.1667, 0.6667, 0.1626], ["Si", 0.3333, 0.0, 0.1626], ["Si", 0.1667, 0.1667, 0.1626], ["Si", 0.3333, 0.5, 0.1626], ["Si", 0.5, 0.8333, 0.1626], ["Si", 0.5, 0.3333, 0.1626], ["Si", 0.6667, 0.6667, 0.1626], ["Si", 0.8333, 0.0, 0.1626], ["Si", 0.6667, 0.1667, 0.1626], ["Si", 0.8333, 0.5, 0.1626], ["Si", 0.0, 0.8333, 0.1626], ["Si", 0.0, 0.3333, 0.1626], ["C", 1.0, 0.5, 0.176], ["C", 0.1667, 0.8333, 0.176], ["C", 0.0, 0.0, 0.176], ["C", 0.1667, 0.3333, 0.176], ["C", 0.3333, 0.6667, 0.176], ["C", 0.3333, 0.1667, 0.176], ["C", 0.5, 0.5, 0.176], ["C", 0.6667, 0.8333, 0.176], ["C", 0.5, 1.0, 0.176], ["C", 0.6667, 0.3333, 0.176], ["C", 0.8333, 0.6667, 0.176], ["C", 0.8333, 0.1667, 0.176], ["Si", 1.0, 0.5, 0.2168], ["Si", 0.1667, 0.8333, 0.2168], ["Si", 0.0, 0.0, 0.2168], ["Si", 0.1667, 0.3333, 0.2168], ["Si", 0.3333, 0.6667, 0.2168], ["Si", 0.3333, 0.1667, 0.2168], ["Si", 0.5, 0.5, 0.2168], ["Si", 0.6667, 0.8333, 0.2168], ["Si", 0.5, 1.0, 0.2168], ["Si", 0.6667, 0.3333, 0.2168], ["Si", 0.8333, 0.6667, 0.2168], ["Si", 0.8333, 0.1667, 0.2168], ["C", 0.1667, 0.6667, 0.2304], ["C", 0.3333, 0.0, 0.2304], ["C", 0.1667, 0.1667, 0.2304], ["C", 0.3333, 0.5, 0.2304], ["C", 0.5, 0.8333, 0.2304], ["C", 0.5, 0.3333, 0.2304], ["C", 0.6667, 0.6667, 0.2304], ["C", 0.8333, 0.0, 0.2304], ["C", 0.6667, 0.1667, 0.2304], ["C", 0.8333, 0.5, 0.2304], ["C", 0.0, 0.8333, 0.2304], ["C", 0.0, 0.3333, 0.2304], ["H", 0.1667, 0.6667, 0.2534], ["H", 0.3333, 0.0, 0.2534], ["H", 0.1667, 0.1667, 0.2534], ["H", 0.3333, 0.5, 0.2534], ["H", 0.5, 0.8333, 0.2534], ["H", 0.5, 0.3333, 0.2534], ["H", 0.6667, 0.6667, 0.2534], ["H", 0.8333, 0.0, 0.2534], ["H", 0.6667, 0.1667, 0.2534], ["H", 0.8333, 0.5, 0.2534], ["H", 0.0, 0.8333, 0.2534], ["H", 0.0, 0.3333, 0.2534], ["N", 0.9783, 0.4894, 0.6271], ["Si", 0.8408, 0.0578, 0.8372], ["Si", 0.7774, 0.2877, 0.8199], ["Al", 0.6439, 0.9863, 0.6451], ["Si", 0.9536, 0.617, 0.8398], ["N", 0.8833, 0.5649, 0.7287], ["O", 0.6858, 0.5076, 0.7766], ["N", 0.1425, 0.0606, 0.7837], ["Al", 0.2226, 0.61, 0.8412], ["O", 0.0143, 0.6611, 0.6697], ["N", 0.4666, 0.2174, 0.9114], ["N", 0.6345, 0.2339, 0.7544], ["Al", 0.7406, 0.7314, 0.8434], ["O", 0.7412, 0.285, 0.8962], ["Si", 0.7749, 0.1946, 0.7569], ["O", 0.2792, 0.3036, 0.8725], ["N", 0.1859, 0.3284, 0.6268], ["Si", 0.8311, 0.3243, 0.6414], ["Si", 0.283, 0.6047, 0.7055], ["O", 0.8598, 0.1882, 0.9642], ["O", 0.8999, 0.4524, 0.8283], ["O", 0.5391, 0.5974, 0.8383], ["O", 0.3289, 0.4646, 0.9157], ["N", 0.3964, 0.0001, 0.7999], ["O", 0.925, 0.5873, 0.8751], ["Al", 0.8623, 0.2344, 0.8822], ["N", 0.0294, 0.3087, 0.9061], ["Al", 0.1462, 0.6364, 0.6476], ["O", 0.9755, 0.7389, 0.9215], ["N", 0.8239, 0.6912, 0.6289], ["N", 0.8931, 0.3149, 0.731], ["Al", 0.0482, 0.3251, 0.7977], ["O", 0.6357, 0.3303, 0.965], ["N", 0.708, 0.5109, 0.9118], ["N", 0.6723, 0.8476, 0.626], ["O", 0.0704, 0.982, 0.8454], ["N", 0.4929, 0.9903, 0.6254], ["O", 0.3974, 0.7724, 0.8383], ["Al", 0.3266, 0.51, 0.6446], ["Al", 0.0092, 0.8517, 0.6441], ["N", 0.3256, 0.2428, 0.8176], ["Al", 0.3107, 0.8819, 0.8329], ["N", 0.2463, 0.5785, 0.6705], ["O", 0.1037, 0.5087, 0.7676], ["Al", 0.0822, 0.9296, 0.9359], ["O", 0.6636, 0.7042, 0.7352], ["Si", 0.0506, 0.9145, 0.7632], ["N", 0.6872, 0.3468, 0.6303], ["Si", 0.1255, 0.1028, 0.8203], ["O", 0.1384, 0.61, 0.7181], ["Al", 0.0156, 0.7303, 0.7058], ["Si", 0.8518, 0.6556, 0.8953], ["O", 0.5007, 0.5019, 0.9653], ["Al", 0.4781, 0.1631, 0.9468], ["O", 0.9046, 0.0619, 0.8721], ["Al", 0.7809, 0.6419, 0.7525], ["O", 0.898, 0.7925, 0.7736], ["N", 0.3418, 0.4816, 0.7136], ["Si", 0.6026, 0.3372, 0.7781], ["Al", 0.3354, 0.8273, 0.9527], ["O", 0.8176, 0.6289, 0.9668], ["O", 0.0085, 0.8792, 0.6808], ["Al", 0.7713, 0.3637, 0.7109], ["N", 0.1572, 0.8177, 0.9614], ["Al", 0.9845, 0.6449, 0.9507], ["Si", 0.6625, 0.6984, 0.641], ["Al", 0.2814, 0.5435, 0.7797], ["O", 0.3041, 0.6415, 0.6215], ["Al", 0.0057, 0.1702, 0.6463], ["N", 0.4837, 0.0029, 0.9615], ["N", 0.8349, 0.169, 0.6306], ["Si", 0.5601, 0.3706, 0.6733], ["Al", 0.5024, 0.0296, 0.7667], ["N", 0.1254, 0.0216, 0.9018], ["Al", 0.3415, 0.5075, 0.9501], ["N", 0.1333, 0.7164, 0.835], ["O", 0.2127, 0.3424, 0.774], ["N", 0.3409, 0.668, 0.9629], ["N", 0.8377, 0.7905, 0.8799], ["Si", 0.2842, 0.3158, 0.6979], ["Al", 0.8445, 0.5469, 0.6512], ["N", 0.3622, 0.0566, 0.854], ["O", 0.5647, 0.3728, 0.8639], ["Si", 0.6224, 0.3393, 0.8939], ["O", 0.5124, 0.5531, 0.6243], ["N", 0.3993, 0.3619, 0.6661], ["Al", 0.2458, 0.21, 0.6462], ["N", 0.434, 0.2716, 0.7621], ["N", 0.0913, 0.8907, 0.7305], ["N", 0.7833, 0.1774, 0.8458], ["O", 0.8439, 0.3725, 0.6744], ["O", 0.2149, 0.5165, 0.8715], ["N", 0.174, 0.8319, 0.6276], ["Si", 0.0042, 0.494, 0.7399], ["Al", 0.0035, 0.3179, 0.9439], ["Si", 0.2044, 0.3902, 0.8912], ["O", 0.8437, 0.6659, 0.8282], ["O", 0.0009, 0.9777, 0.9635], ["N", 0.1191, 0.1867, 0.6788], ["N", 0.0085, 0.1638, 0.8197], ["Al", 0.5338, 0.6491, 0.7072], ["O", 0.6025, 0.6918, 0.6725], ["Al", 0.4366, 0.4065, 0.8471], ["O", 0.1687, 0.3579, 0.9652], ["Si", 0.3421, 0.969, 0.641], ["Si", 0.2859, 0.2405, 0.7798], ["N", 0.4437, 0.7616, 0.7162], ["Si", 0.45, 0.1942, 0.7294], ["Al", 0.1225, 0.0305, 0.7029], ["N", 0.4597, 0.6991, 0.7818], ["O", 0.1992, 0.4835, 0.8145], ["O", 0.4186, 0.0196, 0.7309], ["N", 0.7234, 0.8828, 0.8281], ["Al", 0.3108, 0.139, 0.8852], ["O", 0.3315, 0.1601, 0.9657], ["O", 0.3319, 0.1256, 0.6268], ["Al", 0.5749, 0.8069, 0.7525], ["N", 0.6609, 0.0053, 0.7559], ["O", 0.34, 0.95, 0.6751], ["O", 0.9917, 0.4897, 0.9634], ["Al", 0.4701, 0.9396, 0.7013], ["O", 0.7031, 0.5265, 0.6736], ["Si", 0.986, 0.9625, 0.8772], ["Al", 0.5304, 0.7527, 0.819], ["N", 0.5751, 0.2844, 0.7017], ["Si", 0.4339, 0.1443, 0.8224], ["N", 0.0277, 0.0229, 0.6282], ["O", 0.627, 0.0114, 0.6805], ["N", 0.6097, 0.2745, 0.8122], ["N", 0.8547, 0.262, 0.7893], ["Al", 0.6502, 0.4916, 0.9477], ["N", 0.2939, 0.1808, 0.7147]]}, "definitions": "The barrier for holes is the channel's valence edge less the insulator's, and that for electrons is the insulator's conduction edge less the channel's. By our own rule, the glass's valence edge passes over one filled level for every 20 anions, which in oxides usually puts it 0.2 to 0.7 eV under the highest, and with nitrogen can put it further. Its conduction edge passes over up to as many empty levels that are spread over fewer than ten atoms.", "run_times": ["r²SCAN and HSE06 on the channel's crystal (8 atoms): 8 s on 16 vCPUs (Intel Xeon).", "melt, quench and vibrations of the glass with PET-MAD, 6 runs (130 atoms): 3,363 to 4,250 s each on 4 vCPUs (AMD EPYC).", "r²SCAN relaxation of the glass in the DFT code, 6 runs (130 atoms): 141 to 482 s each on 16 vCPUs (AMD EPYC, Intel Xeon).", "levels of the glass in the DFT code, once with HSE06 and twice with dielectric-dependent PBE0, 6 runs (130 atoms): 267 to 592 s each on 16 vCPUs (Intel Xeon).", "melt and quench of the insulator on the channel with PET-MAD, 10 runs (300 atoms): 1,216 to 1,930 s each on 16 vCPUs (AMD EPYC, Intel Xeon).", "r²SCAN relaxation of the stack in the DFT code, 10 runs (396 atoms): 212 to 589 s each on 16 vCPUs (Intel Xeon)."]}